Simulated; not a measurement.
{"formula": "Rb2HgO", "space_group": "Cm", "property": "spin–orbit splittings at the band edges", "method": {"name": "r²SCAN with spin–orbit coupling", "program": "dft", "known_error": "In our tests on 11 semiconductors with no atom heavier than tellurium, r²SCAN's split-off energies were typically 5% under the measured ones (in Carrier and Wei, arXiv:cond-mat/0403409), while its gaps are usually too narrow, and its spin splittings have had only one test against measurement (Sakano et al., arXiv:1205.3005)."}, "notes": ["The bands, and so the gap, were made self-consistent with spin–orbit coupling, with no atom moved.", "The ground state's gap with the coupling is from another run, whose band edges were sought in another way.", "Coordinates of k are in the reciprocal axes of the conventional cell.", "The remaining notes are on the crystal's structure and ground state.", "Without spin–orbit coupling, a narrow gap in r²SCAN+rVV10 of a compound of Sb, Te, Hg or Tl can be too wide as well as too narrow."], "values": {"r²SCAN_gap_without_the_coupling_eV": 1.08, "r²SCAN_gap_with_the_coupling_eV": 1.06, "valence_top_at": "near k = (0.06, 0.52, −0.5)", "conduction_bottom_at": "near k = (0.98, 0, −0.35)", "valence_spin_splitting_meV": 49, "conduction_spin_splitting_meV": 79, "conduction_spin_splitting_coefficient_α_eV_Å": 0.44}, "structure": {"cell": {"a": 9.682, "b": 3.952, "c": 6.766, "beta": 104.75}, "sites": [["Rb", "2a", 0, 0, 0], ["Rb", "2a", 0.3129, 0, 0.3317], ["Hg", "2a", 0.6507, 0, 0.6277], ["O", "2a", 0.6019, 0, 0.2837]], "relaxed_in": "r²SCAN+rVV10", "starting_structure": "a calculated one from the Alexandria database"}, "ground_state": {"method": "r²SCAN+rVV10", "program": "dft", "energy_above_hull_meV_per_atom": 75, "magnetic_order": "none"}, "notes_on_the_results": {"notes": ["Without the coupling, neither edge is a threefold level that lies clear of the other bands, so no split-off energy is given.", "Spins at the valence edge: the band's two branches lie 49 meV apart, with their spins roughly along [3 0 1]. The edge is a valley away from the k-points at which time reversal makes them meet, so it has no linear coefficient. Of such points the band comes nearest to the edge at the zone-boundary point k = (0.5, 0.5, −0.5), 28 meV lower, near which its branches part by 2αk, with α of 0.46 eV Å roughly along [1 3 1], 0.14 roughly along [1 1 −3], and next to nothing at right angles to both.", "Spins at the conduction edge: the band's two branches lie 79 meV apart. The edge lies 0.137 Å⁻¹ from the zone-boundary point k = (1, 0, −0.5), where time reversal makes them meet, and 22 meV lower than the band there. Near that point they part by 2αk, with a linear coefficient α of 0.44 eV Å roughly along [1 0 −2], 0.09 along [0 1 0], and next to nothing at right angles to both. The spins keep mostly to one axis, along [0 1 0]. Their component along it makes up 96% of their squared length, with each direction of k weighted by its splitting squared. Rashba's pattern makes up 44% of the spins' squared length, with the same weights."]}, "run_times": {"this_property": ["r²SCAN single point, 2 runs (4 atoms): 9 s (72 k-points) and 19 s (300 k-points) on 4 vCPUs (Intel Xeon).", "r²SCAN single point with band energies, 2 runs (4 atoms, 72 k-points): 12 s (bands at 52 k-points) and 22 s (bands at 157 k-points) on 4 vCPUs (Intel Xeon).", "r²SCAN+SOC single point with band energies (4 atoms, 72 k-points, with a search for the band edges over many further k-points): 24 s on 16 vCPUs (Intel Xeon).", "Together these used 11 vCPU-minutes."]}}